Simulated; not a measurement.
{"formula": "InSb2Se4Br", "space_group": "C2/m", "property": "relaxed structure and ground state", "method": {"name": "r²SCAN", "program": "VASP 6.6.1", "in_general": "The crystal is relaxed with density functional theory in VASP, a plane-wave PAW code, using r²SCAN, a meta-GGA functional, with spin. DFT starts from a learned potential's guess (PET-MAD or PET-OMat) where that lies near the starting structure, and from the starting structure too where the guess goes far. A few collinear magnetic orders are tried wherever a moment survives, and the relaxation keeps the starting symmetry unless such an order lowers it. All this is at 0 K, for perfectly ordered crystals, without zero-point energy, spin–orbit coupling, a Hubbard U or long-range dispersion forces. VASP gives the energies, forces and stresses, and our own optimiser moves the atoms and the cell, with the stress corrected for the finite cutoff."}, "values": {"volume_Å3_per_atom": 28.79, "density_g_per_cm3": 5.44, "formation_energy_eV_per_atom": -0.506, "cohesive_energy_eV_per_atom": 2.87, "band_gap_eV": 1.33, "least_direct_gap_eV": 1.39, "magnetic_order": "none"}, "structure": {"cell": {"a": 21.308, "b": 4.022, "c": 12.336, "beta": 119.38}, "sites": [["In", "4i", 0.1648, 0, 0.4398], ["Sb", "4i", 0.2046, 0, 0.0903], ["Sb", "4i", 0.4535, 0, 0.2205], ["Se", "4i", 0.038, 0, 0.2174], ["Se", "4i", 0.1803, 0, 0.8617], ["Se", "4i", 0.289, 0, 0.6541], ["Se", "4i", 0.3998, 0, 0.9785], ["Br", "4i", 0.3932, 0, 0.4702]], "relaxed_in": "r²SCAN", "starting_structure": "a measured one from the Crystallography Open Database", "before_relaxation": {"space_group": "C2/m", "cell": {"a": 20.772, "b": 4.002, "c": 11.939, "beta": 118.14}, "sites": [["In", "4i", 0.1627, 0, 0.44], ["Sb", "4i", 0.2023, 0, 0.092], ["Sb", "4i", 0.4529, 0, 0.2226], ["Se", "4i", 0.0384, 0, 0.2147], ["Se", "4i", 0.1798, 0, 0.859], ["Se", "4i", 0.2879, 0, 0.6554], ["Se", "4i", 0.4028, 0, 0.9772], ["Br", "4i", 0.3956, 0, 0.4654]]}}, "measured": ["Measured at an unlisted temperature: a = 20.772 Å, b = 4.002 Å, c = 11.939 Å and β = 118.14° (Wang and Hwu, Chemistry of Materials, 2007; COD 4001461). The relaxed volume is 5.3% larger. In the measured cell, the relaxed fractional coordinates put every atom within 0.10 Å of its measured place."], "notes_on_the_results": {"notes": ["Relaxed InSb₂Se₄Br: space group C2/m, 16 atoms in the primitive cell, 28.79 Å³ per atom, 5.44 g/cm³", "Neighbours: In has 4 Se (1 at 2.67, 2 at 2.73 and 1 at 2.75 Å) and 2 Br at 2.85 Å [InSe₄Br₂ octahedron, angles 88 to 95°]. Sb1 has 5 Se (1 at 2.61, 2 at 2.80 and 2 at 3.00 Å) [SbSe₅ square pyramid]. Sb2 has 5 Se (1 at 2.62, 2 at 2.71 and 2 at 3.22 Å). Se1 has 2 Sb at 2.71 Å and 1 In at 2.75 Å. Se2 has 5 Sb (1 at 2.61, 2 at 3.00 and 2 at 3.22 Å). Se3 has 3 In (1 at 2.67 and 2 at 2.73 Å). Se4 has 3 Sb (1 at 2.62 and 2 at 2.80 Å). Br has 2 In at 2.85 Å (90° apart). The shortest In–In distance is 3.76 Å.", "The strongest bonds, judged by their lengths, form layers, and the shortest contact between those is Se–Se at 3.51 Å.", "Formation energy: −0.506 eV per atom, from tetragonal In (space group I4/mmm), rhombohedral Sb (space group R-3m), trigonal Se (space group P3_121) and solid Br₂ (space group Cmce).", "Magnetism: no moments survive from a start with parallel spins.", "Band gap (r²SCAN): 1.33 eV, indirect, from a point near k = (0.52, 0, 0.03) to a point near k = (0.67, 0, −0.5). At their nearest, the two edges' k-points lie 0.29 Å⁻¹ apart. The least direct gap is 1.39 eV, at a point near k = (0.52, 0, 0.03). Here k is in the reciprocal axes of the conventional cell."]}, "run_times": {"this_calculation": ["VASP, r²SCAN single point (16 atoms, 15 k-points, spin-polarised, light settings): 7.2 min on 4 vCPUs (AMD EPYC).", "The learned potential PET-OMat, finite-difference Hessian to precondition DFT's relaxation, 2 runs (16 atoms): 10 to 11 s each on 4 vCPUs (AMD EPYC).", "VASP, r²SCAN relaxation, 2 runs (16 atoms): 9.1 min (15 k-points, 5 steps) and 11 min (48 k-points, 3 steps) on 16 vCPUs (AMD EPYC).", "VASP, r²SCAN single point with band energies (16 atoms, 24 k-points, bands at 97 k-points): 17 min on 16 vCPUs (AMD EPYC).", "Together these used 10 vCPU-hours."]}}